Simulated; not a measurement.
{"formula": "LiMn(CO3)2", "space_group": "P-1", "property": "lattice thermal conductivity", "of": {"temperature_K": 600}, "method": {"name": "the phonons' Boltzmann equation with three-phonon, four-phonon and isotope scattering but none by spins, and wave-like tunnelling between branches, on forces from r²SCAN+U", "program": "The DFT code, phono3py 4.13 and FourPhonon 1.3, with our own scripts for the force constants", "known_error": "In our tests near 300 K, some in PBEsol, crystals that were too anharmonic for this method or had imaginary modes came out at 0.3 to 4 times the measured value."}, "notes": ["The crystal is taken as perfectly ordered, and any mixing of its elements on one kind of site, as in a solid solution, would usually lower the conductivity, and greatly if their masses differ widely.", "The forces are those of the antiferromagnetic state that was calculated, at 0 K. Heat that the spins carry is left out, and so is their scattering of phonons. That scattering would lower the lattice's part, above all where the spins are disordered. In our test at 300 K, MnF₂, MnO and MnTe, and NiO and Fe₂O₃ with a U, came out at 0.7 to 1.4 times their measured conductivities, but Cr₂O₃ at 3.4 times.", "An element's sites are numbered in the order in which the structure lists them.", "Wavevectors q are in the reciprocal axes of the conventional cell.", "The remaining notes are on the crystal's structure and ground state.", "In our tests on oxides, the gap in r²SCAN with a U missed measured ones by 0.5 eV on average, and was about as often too wide as too narrow.", "r²SCAN+U can choose the wrong magnetic order, or give one to a crystal that really has none."], "caution": "Some of these results are doubtful; see the notes after them.", "values": {"conductivity_W_per_m_K": null}, "structure": {"cell": {"a": 4.531, "b": 4.646, "c": 5.608, "alpha": 68.12, "beta": 66.43, "gamma": 61.99}, "sites": [["Li", "1a", 0, 0, 0], ["Mn", "1h", 0.5, 0.5, 0.5], ["C", "2i", 0.2308, 0.2534, 0.2639], ["O", "2i", 0.0505, 0.4784, 0.7294], ["O", "2i", 0.2426, 0.9847, 0.2483], ["O", "2i", 0.4931, 0.73, 0.7327]], "relaxed_in": "r²SCAN+U (U = 1.7 eV on Mn)", "starting_structure": "a calculated one from the Materials Project"}, "ground_state": {"method": "r²SCAN+U", "program": "dft", "energy_above_hull_meV_per_atom": 0, "magnetic_order": "antiferromagnetic"}, "notes_on_the_results": {"notes": ["The conductivity isn't settled, since the calculation gives its phonons a mean width of 12.3% of their frequencies, which is too wide for the method, whose limit is 8%. That width may be the method's error, since the crystal has stiff bonds, with phonons up to 1600 cm⁻¹, and where such bonds swing, as in a molecular ion, this method can overstate four-phonon scattering. Without four-phonon scattering, whose calculated rates are unsure once they are so high, the mean width would be 3.1%. The fitted force constants give no imaginary phonon.", "The solution itself came to 2.55 W/(m K), as a mean over directions. That and the figures below may be far off, and count as no values. In our tests, crystals that were too anharmonic mostly came out at 0.4 to 0.9 times their measured conductivities, but CuI at 4 times. The force constants were fitted to the forces in 70 randomly displaced supercells, with Born charges found by perturbation theory with PBEsol+U, on the crystal as relaxed in that, with a U of 3.9 eV on Mn.", "By direction, the solution came to 3.97 W/(m K) along a, 2.89 along b and 2.14 along c, and its principal values are 1.36, 2.24 and 4.05. The lowest lies 15° from the normal to a and b.", "The heat capacity is 3.67 MJ/(m³ K). In displacements as large as classical thermal motion's, the cubic forces are 19% of the harmonic ones. The strongest bonds set that figure, which says little of a loosely held atom. Over all the modes, most of which carry little heat, the phonons' widths are on average 12.3% of their frequencies, and would be 3.1% without four-phonon scattering. Four-phonon collisions make 26% of the scattering of those that carry the heat.", "Half of the heat is carried by phonons below 109 cm⁻¹, and nine tenths below 375, in a spectrum that reaches 1600 and whose widest gap runs from 855 to 1086. Half is carried by free paths of over 5.0 nm, in modes that hold 1.5% of the heat capacity. Half is carried by phonons that are faster than 3.9 km/s, and half by those that live longer than 1.3 ps. These medians follow whichever modes still carry the heat, so more scattering can raise them. Those figures are of the mean over directions. In the worst one, half of the heat is carried by modes that hold 0.60% of the heat capacity, and the carriers' velocities have a median component that way of 2.3 km/s, and their lifetimes a median of 1.5 ps. In the best, those are 0.89%, 3.6 km/s and 1.3 ps.", "By frequency, in steps of 200 cm⁻¹ from zero, the shares of the heat are 84, 7, 3, 1, 0, 0 and 3%, with 4% above 1400. By branch, counted from the lowest at each wavevector, the first 6 carry 20, 33, 30, 1, 0 and 0%, and the other 24 together 16%.", "These are the 8 modes with the largest shares of the heat on this mesh of 891 wavevectors, each with its number of equivalent wavevectors, its frequency, speed and lifetime, and their joint share: branch 3 at q = (1/11, 0, 1/9), ×2, 63 cm⁻¹, 7.6 km/s, 4.6 ps, 2.2%; branch 3 at q = (1/11, 1/9, 0), ×2, 71 cm⁻¹, 8.2 km/s, 3.6 ps, 2.1%; branch 3 at q = (1/11, 1/9, 1/9), ×2, 76 cm⁻¹, 8.1 km/s, 3.2 ps, 2.1%; branch 2 at q = (1/11, 1/9, 1/9), ×2, 39 cm⁻¹, 4.4 km/s, 10 ps, 1.9%; branch 3 at q = (0, 0, 1/9), ×2, 42 cm⁻¹, 5.6 km/s, 6.6 ps, 1.7%; branch 2 at q = (0, 1/9, 0), ×2, 40 cm⁻¹, 4.6 km/s, 7.6 ps, 1.6%; branch 3 at q = (1/11, 0, 0), ×2, 62 cm⁻¹, 8.0 km/s, 2.1 ps, 1.2%; branch 2 at q = (0, 1/9, −1/9), ×2, 50 cm⁻¹, 3.9 km/s, 7.9 ps, 0.8%. The modes nearest Γ also stand for the longer waves that the mesh misses, so their shares, and those of the lowest frequencies, depend on the mesh. The four-phonon rates are sampled at random, so the lifetime and share of a mode that is scattered mostly that way can be far off.", "It would be 49% higher without four-phonon scattering, the same with one isotope of each element, and 1% higher by relaxation times. Tunnelling between modes gives 22% of it, or 0.57 W/(m K), which is left out of the shares of the heat above. Our own correction for the longest sound waves, which phono3py's mesh samples poorly, gives 8% of the conductivity. In grains of 100 nm, whose walls scatter every phonon, it is 2.37 W/(m K), or 93% as much. That includes 0.57 W/(m K) of tunnelling, which was calculated again with the walls' scattering added to the modes' widths. Of the heat in those grains, tunnelling aside, half is carried below 112 cm⁻¹ and nine tenths below 414, and the lowest three branches carry 81%. With tunnelling, the conductivity within such a grain is 3.69 W/(m K) along a, 2.66 along b and 1.97 along c. Tunnelling isn't calculated again for the mean values without four-phonon scattering and with one isotope of each element, but is held at 0.57 W/(m K).", "By the fitted force constants, the lowest optical mode at Γ is 184 cm⁻¹, moving the atoms mostly along b, with 82% of its kinetic energy on O (28% on O1 and 27% on O3) and 18% on C; and the lowest mode of the waves that double the cell, at q = (0, 0, 1/2), is 66 cm⁻¹, moving the atoms mostly along b, with 52% of its kinetic energy on O (18% on O1 and 17% on O2), 35% on Mn and 13% on C. A mode can be low because its atoms are heavy, so these shares needn't show which atom is held most loosely.", "At 600 K its phonons are strongly damped. Heat then also shifts their frequencies, which is left out, and can change the value by a third or more. The widths and the four-phonon share may be too high, and the conductivity too low, since the crystal has stiff bonds, with phonons up to 1600 cm⁻¹, and where such bonds swing, as in a molecular ion, this method can overstate four-phonon scattering.", "A separate calculation of its harmonic spectrum, by frozen waves, found no imaginary mode at its own wavevectors."]}, "run_times": {"this_property": ["Drawing of randomly displaced supercells: 3 s on 4 vCPUs (AMD EPYC).", "r²SCAN+U single point, 74 runs (spin-polarised): from 10 s (60 atoms, 12 k-points) to 1.8 min (100 atoms, 16 k-points) on 16 vCPUs, summing to 48 min.", "PBEsol+U single point, 4 runs (20 atoms, spin-polarised): from 11 s (36 k-points, light settings) to 25 s (60 k-points) on 4 vCPUs (Intel Xeon), summing to 71 s.", "PBEsol+U single point (20 atoms, 200 k-points, spin-polarised): 26 s on 16 vCPUs (Intel Xeon).", "PBEsol+U search for the lowest filling of the orbitals, 2 runs (20 atoms, 18 k-points, spin-polarised, light settings): 7 to 9 s each on 4 vCPUs (Intel Xeon).", "PBEsol+U relaxation (20 atoms, 60 k-points, spin-polarised, 7 steps): 17 s on 16 vCPUs (Intel Xeon).", "PBEsol+U single point with band energies, 3 runs (20 atoms, 200 k-points, spin-polarised): from 13 s (bands at 201 k-points) to 22 s (bands at 75 k-points) on 16 vCPUs, summing to 55 s.", "PBEsol+U DFPT permittivity and Born charges with their ground state (20 atoms, 140 k-points, further k-points of its own for the field's response, spin-polarised): 27 s on 16 vCPUs (AMD EPYC).", "phono3py and FourPhonon, phonon Boltzmann transport with three-phonon scattering and randomly sampled four-phonon processes, after a fit of force constants to given forces (10 atoms, 891 three-phonon q-points): 8.7 min on 16 vCPUs (AMD EPYC).", "Together these used 16 vCPU-hours."]}}